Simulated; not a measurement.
{"formula": "Sc4Ru3Ga", "space_group": "R-3m", "property": "electric field gradients and quadrupole couplings", "method": {"name": "r²SCAN", "program": "dft", "known_error": "In our tests on 74 crystals, 83 quadrupole couplings of various elements lay typically 10% from the measured ones, and within 25% four times in five, though small ones can be far off."}, "notes": ["The gradients are for atoms at rest. Vzz is the tensor's principal value of largest size. A coupling is the size of eQVzz/h, for the isotope's tabulated quadrupole moment Q (Stone, IAEA, INDC(NDS)-0833, 2021). A site's number counts its element's sites in the structure's order."], "values": {"sites": {"Sc1": {"Vzz_1e21_V_per_m2": -0.62, "asymmetry": 0.0, "isotope": "45Sc", "quadrupole_coupling_size_MHz": 3.28, "highest_NQR_line_MHz": 0.704}, "Sc2": {"Vzz_1e21_V_per_m2": 0.53, "asymmetry": 0.0, "isotope": "45Sc", "quadrupole_coupling_size_MHz": 2.82, "highest_NQR_line_MHz": 0.605}, "Ru1": {"Vzz_1e21_V_per_m2": 1.95, "asymmetry": 0.0, "isotope": "101Ru", "quadrupole_coupling_size_MHz": 21.7, "highest_NQR_line_MHz": 6.51}, "Ru2": {"Vzz_1e21_V_per_m2": -2.01, "asymmetry": 0.0, "isotope": "101Ru", "quadrupole_coupling_size_MHz": 22.4, "highest_NQR_line_MHz": 6.72}, "Ga": {"Vzz_1e21_V_per_m2": -0.74, "asymmetry": 0.0, "Vzz_axis": "along c (towards a neighbouring Sc)", "isotope": "69Ga", "quadrupole_coupling_size_MHz": 3.07, "highest_NQR_line_MHz": 1.53}}}, "structure": {"cell": {"a": 4.561, "c": 22.357}, "sites": [["Sc", "6c", 0, 0, 0.1206], ["Sc", "6c", 0, 0, 0.3717], ["Ru", "3a", 0, 0, 0], ["Ru", "6c", 0, 0, 0.2479], ["Ga", "3b", 0, 0, 0.5]], "relaxed_in": "r²SCAN", "starting_structure": "a calculated one from the Alexandria database"}, "ground_state": {"method": "r²SCAN", "program": "dft", "energy_above_hull_meV_per_atom": 7, "magnetic_order": "none"}, "notes_on_the_results": {"notes": ["By Löwdin's projections, Ga's p orbital along the axis of Vzz holds 0.94 electrons, and the two across it 0.92 each on average. These counts move charge from anions to cations, so they compare only between sites with like neighbours, and to about 0.03 electron. In our tests an imbalance of under 0.2 electron followed the gradient poorly.", "At Sc1, Sc2, Ru1 and Ru2, a coarser mesh of k-points may change the gradient by up to a quarter, or by 0.04 × 10²¹ V/m² where it is small."]}, "run_times": {"this_property": ["r²SCAN single point with electric field gradients (8 atoms, 2,916 k-points): 11 s on 16 vCPUs (AMD EPYC).", "r²SCAN single point with electric field gradients (8 atoms, 1,372 k-points): 28 s on 4 vCPUs (AMD EPYC).", "r²SCAN single point (8 atoms, 864 k-points): 26 s on 4 vCPUs (AMD EPYC).", "Together these used 6.5 vCPU-minutes."]}}